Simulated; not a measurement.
{"formula": "YMg3Co", "space_group": "P2_1/m", "property": "electric field gradients and quadrupole couplings", "method": {"name": "r²SCAN", "program": "dft", "known_error": "In our tests on 74 crystals, none a known magnet or with a U, 83 quadrupole couplings lay typically 10% from the measured ones, but small ones can be far off, and in four salts with nearly degenerate d orbitals Fe's Mössbauer splittings were mostly 1.6 to 3 times too large."}, "notes": ["The gradients are for atoms at rest. Vzz is the tensor's principal value of largest size. A coupling is the size of eQVzz/h, for the isotope's tabulated quadrupole moment Q (Stone, IAEA, INDC(NDS)-0833, 2021). A site's number counts its element's sites in the structure's order.", "The gradients are those of the magnetic state, whose order, uneven filling of the orbitals or slight distortion can give a site a gradient or an asymmetry that the structure's symmetry forbids. Where it makes a site's atoms differ, the largest is given. An NQR line leaves out the hyperfine field of that order, which would split it.", "The remaining notes are on the crystal's structure and ground state.", "r²SCAN puts the magnetic metals Cr, Fe and Co too low in energy beside many of their compounds, so one that has been made can seem unstable, most of all where that element is among its competing phases.", "r²SCAN can give a metal moments that are too large, or that the real one lacks, and can choose the wrong order."], "caution": "Some of these results are doubtful; see the notes after them.", "structure": {"cell": {"a": 5.232, "b": 5.844, "c": 7.256, "beta": 105.1}, "sites": [["Y", "2e", 0.1126, 0.25, 0.4104], ["Mg", "2e", 1.0051, 0.25, 0.8931], ["Mg", "4f", 0.4778, 0.5028, 0.7889], ["Co", "2e", 0.6663, 0.25, 0.5399]], "relaxed_in": "r²SCAN", "starting_structure": "a calculated one from the Alexandria database"}, "values": {"sites": {"Y": {"Vzz_1e21_V_per_m2": 5.42, "asymmetry": 0.6}, "Mg1": {"Vzz_1e21_V_per_m2": -1.17, "asymmetry": 0.47, "isotope": "25Mg", "quadrupole_coupling_size_MHz": 5.63, "highest_NQR_line_MHz": 1.62}, "Mg2": {"Vzz_1e21_V_per_m2": 0.82, "asymmetry": 0.35, "isotope": "25Mg", "quadrupole_coupling_size_MHz": 3.97, "highest_NQR_line_MHz": 1.16}, "Co": {"Vzz_1e21_V_per_m2": -2.88, "asymmetry": 0.87, "Vzz_axis": "along c", "isotope": "59Co", "quadrupole_coupling_size_MHz": 29.3, "highest_NQR_line_MHz": 5.76}}}, "ground_state": {"method": "r²SCAN", "program": "dft", "energy_above_hull_meV_per_atom": 111, "magnetic_order": "antiferromagnetic"}, "notes_on_the_results": {"notes": ["By Löwdin's projections, Co's d orbitals hold 8.04 electrons, and dxy + dx²−y² − (dxz + dyz)/2 − dz² is −0.07, with z along the axis of Vzz. These counts move charge from anions to cations, so they compare only between sites with like neighbours, and to about 0.03 electron. A positive imbalance makes Vzz more positive, but uneven p orbitals, which aren't counted, often outweigh it.", "At Y, Mg1 and Mg2, a coarser mesh of k-points may change the gradient by up to a quarter, or by 0.04 × 10²¹ V/m² where it is small.", "Where the asymmetry is near 1, Vzz's sign and axis say little."]}, "run_times": {"this_property": ["r²SCAN single point with electric field gradients, 2 runs (20 atoms, spin-polarised): 92 s (240 k-points) and 3.8 min (432 k-points) on 16 vCPUs (AMD EPYC).", "r²SCAN single point (20 atoms, 240 k-points, spin-polarised): 1.9 min on 16 vCPUs (AMD EPYC).", "Together these used 1.9 vCPU-hours."]}}